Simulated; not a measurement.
{"formula": "Na3Ca2TaO6", "space_group": "Fddd", "property": "orbital make-up of the electronic states", "method": {"name": "r²SCAN, with Löwdin's projections of the states", "program": "our DFT code", "known_error": "In our tests on 61 crystals, our DFT code and VASP agreed within 0.05 eV on a centre and 1 point on a share nine times in ten, but another choice of orbitals often changes a share by 10 to 60% of itself, and typically moves a centre by 0.1 eV, or by 0.3 for an early metal's d and 0.7 for a metal's p."}, "notes": ["Our DFT code projects the states on free atoms' orbitals, made orthogonal by Löwdin's method, and our own script averages over energy, so counts and shares are approximate.", "A shell's centre is the mean energy of the middle 80% of its filled states, over all its element's atoms, and its marks are the means around their 10% and 90% points. Its count includes its share of the bonds, so a formally empty shell has one too.", "What a shell has below the lowest energy that is counted, as in the 2s bands of N, O and F, is left out, so its count can be short.", "Energies are from the valence-band top, and states are counted down to −12 eV. A shell may have gaps between its marks, so its centre is a mean and needn't be a level. Weight in a distant band can pull a mark far out, and the centre too.", "The shares of the highest filled and the lowest empty state are means over any states that are degenerate with them. Those within 0.3 eV can differ, since a flatter band nearby can outweigh that state.", "The rest of the states lies in shells that aren't named, such as most elements' outer s, or in no orbital, as between the atoms. Most metals' empty p shells aren't projected on, so their neighbours' counts and shares take in part of that weight.", "The empty d shell of Ca is projected on for the shares, and not for the counts.", "The d shell of Ca is wide enough to take in part of the neighbours' states, so its weight in the filled states can be too high.", "These states are calculated without spin–orbit coupling, which would split Ta 5d.", "The remaining notes are on the crystal's structure and ground state.", "In a wide-gap oxide of Ti, V, Nb, Ta, Mo or W, the gap in r²SCAN is typically 0 to 15% below the measured edge of absorption, by our tests."], "structure": {"origin_choice": 2, "cell": {"a": 6.573, "b": 9.459, "c": 19.596}, "sites": [["Na", "8a", 0.125, 0.125, 0.125], ["Na", "16g", 0.125, 0.125, 0.2885], ["Ca", "16g", 0.125, 0.125, 0.4556], ["Ta", "8b", 0.125, 0.125, 0.625], ["O", "16f", 0.125, 0.4125, 0.125], ["O", "32h", 0.0907, 0.3712, 0.8014]], "relaxed_in": "r²SCAN", "starting_structure": "a measured one from the Crystallography Open Database"}, "values": {"filled_shells": {"Ta 5d": {"electrons_per_atom": 2.4, "centre_eV": -2.85, "lower_mark_eV": -3.2, "upper_mark_eV": -2.4}, "O 2p": {"electrons_per_atom": 5.2, "centre_eV": -1.38, "lower_mark_eV": -3.0, "upper_mark_eV": -0.2}}, "shares_within_0.3_eV_of_the_valence_band_top_percent": {"O 2p": 96, "Ca 3d": 1, "the rest": 2}, "shares_within_0.3_eV_of_the_conduction_band_bottom_percent": {"Ta 5d": 56, "O 2p": 16, "Ca 3d": 14, "the rest": 14}, "shares_of_the_highest_filled_state_percent": {"O 2p": 98, "the rest": 2}, "shares_of_the_lowest_empty_state_percent": {"Ta 5d": 53, "Ca 3d": 18, "O 2p": 13, "the rest": 16}}, "ground_state": {"method": "r²SCAN", "program": "our DFT code", "energy_above_hull_meV_per_atom": 0, "magnetic_order": "none"}, "run_times": {"this_property": ["Our DFT code, r²SCAN single point with density of states, 2 runs (24 atoms, 5×5×5 k-mesh, 11×11×11 k-mesh for the density of states): 45 to 47 s each on 16 vCPUs (AMD EPYC).", "Of these, the runs added for the analysis of the shells (methods run: r²SCAN) used 13 vCPU-minutes.", "Of these, the runs added for the analysis of the band edges (methods run: r²SCAN) used 12 vCPU-minutes.", "A calculation may also rest on runs that weren't added for it."]}}